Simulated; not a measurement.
{"formula": "LaCePd6", "space_group": "P4/mmm", "property": "plasma frequency and Fermi velocity", "method": {"name": "r²SCAN", "program": "The DFT code and BoltzTraP2 26.3.1", "known_error": "In our tests on 28 metals, its plasma frequencies missed the measured ones by 13% in the median and were mostly too high, most of all in the magnets Fe and FeSn, at 1.7 and 2.6 times the measured."}, "notes": ["BoltzTraP2 interpolated the bands from 4730 irreducible k-points. The sums over the Fermi surface are at 300 K, without spin–orbit coupling. The plasma frequency is Drude's, unscreened. All electrons are taken to have one mean free path λ, which isn't calculated. Correlations that make electrons heavier are left out.", "These are the figures of the magnetic order that is given, and can change much with that order.", "Where Ce's 4f states lie at the Fermi level, their correlation can make the real velocity and plasma frequency far lower.", "The remaining notes are on the crystal's structure and ground state.", "r²SCAN leaves the 4f electron of trivalent Ce at the Fermi level, which can make an insulator a metal. A partly filled 4f shell has several states in r²SCAN, and a calculation can end in one that is up to 0.1 eV per atom above the lowest.", "r²SCAN can give a metal moments that are too large, or that the real one lacks, and can choose the wrong order."], "caution": "The crystal's structure or ground state is in some doubt; see the notes after the results.", "structure": {"cell": {"a": 4.17, "c": 8.343}, "sites": [["La", "1a", 0, 0, 0], ["Ce", "1b", 0, 0, 0.5], ["Pd", "1c", 0.5, 0.5, 0], ["Pd", "1d", 0.5, 0.5, 0.5], ["Pd", "4i", 0, 0.5, 0.2567]], "relaxed_in": "r²SCAN", "starting_structure": "a calculated one from the Materials Project"}, "values": {"plasma_frequency_eV": 2.84, "rms_fermi_velocity_1e5_m_per_s": 3.18, "resistivity_times_mean_free_path_1e-16_ohm_m2": 27.7, "lowest_plasma_frequency_eV": 2.54, "highest_plasma_frequency_eV": 2.98, "resistivity_times_mean_free_path_along_best_axis_1e-16_ohm_m2": 26.6, "resistivity_times_mean_free_path_along_worst_axis_1e-16_ohm_m2": 28.3}, "ground_state": {"method": "r²SCAN", "program": "dft", "energy_above_hull_meV_per_atom": 0, "magnetic_order": "antiferromagnetic", "kind_of_order_is_decided_in_this_method": false}, "notes_on_the_results": {"notes": ["The plasma frequency is 2.98 eV in the ab plane and 2.54 along c, with a root mean square of 2.84. On their own k-mesh, these sums have 0.56 states per eV and atom at the Fermi level.", "The resistivity times λ is 28.3 × 10⁻¹⁶ Ω m² in the ab plane and 26.6 along c, with a harmonic mean of 27.7.", "The remaining notes are on the crystal's structure and ground state.", "The magnetic order is undecided, since the lowest states are too close to rank with confidence.", "The search for the ground state has two passes, and its times and messages cover both. That descent is used where it ends clearly lower. The competing phases had no such descent, so a magnetic one may have a lower state too, which would raise the crystal against it.", "The filling of the orbitals can lower the symmetry, and so split sites and k-points that would be equivalent. The space group, polarity and names of k-points here are those of the structure with any slight distortion averaged out."]}, "run_times": {"this_property": ["r²SCAN single point with band energies (16 atoms, 288 k-points, bands at 70 k-points, spin-polarised): 4.5 min on 4 vCPUs (Intel Xeon).", "r²SCAN single point with band energies, 33 runs (16 atoms, 288 k-points, spin-polarised): from 77 s (bands at 160 k-points) to 4.2 min (bands at 295 k-points) on 16 vCPUs (Intel Xeon), summing to 71 min.", "BoltzTraP2, band interpolation and Boltzmann transport, 4 runs (16 atoms, 10 bands): from 5 s (70 irreducible k-points) to 28 s (1,614 irreducible k-points) on 4 vCPUs (AMD EPYC), summing to 46 s.", "BoltzTraP2, band interpolation and Boltzmann transport (16 atoms, 10 bands, 4,730 irreducible k-points): 53 s on 32 vCPUs (AMD EPYC).", "Together these used 20 vCPU-hours."]}}